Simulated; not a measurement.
{"formula": "Sr2Rh2Zn", "space_group": "Immm", "property": "electric field gradients and quadrupole couplings", "method": {"name": "r²SCAN", "program": "dft", "known_error": "In our tests on 74 crystals, 83 quadrupole couplings of various elements lay typically 10% from the measured ones, and within 25% four times in five, though small ones can be far off."}, "notes": ["The gradients are for atoms at rest. Vzz is the tensor's principal value of largest size. A coupling is the size of eQVzz/h, for the isotope's tabulated quadrupole moment Q (Stone, IAEA, INDC(NDS)-0833, 2021)."], "caution": "Some of these results are doubtful; see the notes after them.", "values": {"sites": {"Sr": {"Vzz_1e21_V_per_m2": -6.43, "asymmetry": 0.59, "isotope": "87Sr", "quadrupole_coupling_size_MHz": 47.4, "highest_NQR_line_MHz": 7.68}, "Rh": {"Vzz_1e21_V_per_m2": -9.04, "asymmetry": 0.37}, "Zn": {"Vzz_1e21_V_per_m2": 8.76, "asymmetry": 0.55, "Vzz_axis": "along c", "isotope": "67Zn", "quadrupole_coupling_size_MHz": 25.8, "highest_NQR_line_MHz": 7.37}}}, "structure": {"cell": {"a": 4.175, "b": 5.819, "c": 9.228}, "sites": [["Sr", "4i", 0, 0, 0.3007], ["Rh", "4g", 0, 0.2558, 0], ["Zn", "2b", 0, 0.5, 0.5]], "relaxed_in": "r²SCAN", "starting_structure": "a calculated one, made by putting other elements into a structure from the Materials Project or the Crystallography Open Database and relaxing it with the learned potential PET-OMat"}, "ground_state": {"method": "r²SCAN", "program": "dft", "energy_above_hull_meV_per_atom": 0, "magnetic_order": "none"}, "notes_on_the_results": {"notes": ["At Sr and Rh, a coarser mesh of k-points may change the gradient by up to a quarter, or by 0.04 × 10²¹ V/m² where it is small."]}, "run_times": {"this_property": ["r²SCAN single point with electric field gradients (5 atoms, 3,645 k-points): 15 s on 16 vCPUs (AMD EPYC).", "r²SCAN single point with electric field gradients (5 atoms, 1,944 k-points): 29 s on 4 vCPUs (AMD EPYC).", "Together these used 5.9 vCPU-minutes."]}}